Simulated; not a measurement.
{"formula": "ScMn2Ni9", "space_group": "P4/mmm", "property": "Bader charges", "method": {"name": "r²SCAN, with Bader's analysis of the density", "program": "our DFT code", "known_error": "In our tests on over 100 crystals, our DFT code's and VASP's mean charges of an element differed by 0.01 e in the median, and by about 0.3 e at most, in perchlorates, where our DFT code's match a calculation with all the electrons."}, "notes": ["Sites are numbered by element in the order of the structure's list, and are given only where an element's atoms differ by 0.05 e or more.", "A Bader charge is not an oxidation state: in a salt it's usually smaller, and in an alloy it also counts how the atoms share the space.", "Our own script averages the atoms' charges, and gives any maximum of the density on a bond between two like atoms of a non-metal or metalloid to those atoms.", "Electrons between the atoms, as in an electride, count as an atom's unless the density has a maximum there.", "The remaining notes are on the crystal's structure and ground state.", "r²SCAN can give a metal moments that are too large, or that the real one lacks, and can choose the wrong order."], "structure": {"cell": {"a": 3.595, "c": 10.758}, "sites": [["Sc", "1a", 0, 0, 0], ["Mn", "2g", 0, 0, 0.3386], ["Ni", "1c", 0.5, 0.5, 0], ["Ni", "2e", 0, 0.5, 0.5], ["Ni", "2h", 0.5, 0.5, 0.3367], ["Ni", "4i", 0, 0.5, 0.1763]], "relaxed_in": "r²SCAN", "starting_structure": "a calculated one from the Alexandria database"}, "values": {"mean_charges_e": {"Sc": 1.5, "Mn": 0.68, "Ni": -0.32}, "charges_of_unlike_sites_e": {"Ni1": -0.54, "Ni2": -0.23, "Ni3": -0.22, "Ni4": -0.36}, "mean_basin_volumes_Å3": {"Sc": 9.2, "Mn": 10.1, "Ni": 12.2}}, "ground_state": {"method": "r²SCAN", "program": "our DFT code", "energy_above_hull_meV_per_atom": 30, "magnetic_order": "ferromagnetic"}, "run_times": {"this_property": ["Our DFT code, r²SCAN single point with Bader charges (12 atoms, 784 k-points, spin-polarised): 57 s on 16 vCPUs (AMD EPYC)."]}}